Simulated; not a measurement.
{"formula": "C2H6TeSBr4", "space_group": "P-1", "property": "band gap", "method": {"name": "HSE06, without phonons or spin–orbit coupling, but for the values that name the coupling", "program": "dft", "known_error": ""}, "notes": ["HSE06's band edges were sought on its k-mesh, at points where the ground state's bands lie at or near their edges, and where its own levels pointed to a narrower gap. So a place that symmetry doesn't fix is usually taken from those bands, and is only rough.", "The change that spin–orbit coupling makes to the gap is from HSE06 made self-consistent with it.", "Coordinates of k are in the reciprocal axes of the conventional cell."], "structure": {"cell": {"a": 7.488, "b": 8.598, "c": 8.973, "alpha": 74.31, "beta": 85.74, "gamma": 67.28}, "sites": [["C", "2i", 0.0495, 0.3213, 0.3943], ["C", "2i", 0.2023, 0.3601, 0.7778], ["H", "2i", 0.0598, 0.6512, 0.5189], ["H", "2i", 0.118, 0.1811, 0.407], ["H", "2i", 0.1031, 0.3023, 0.7569], ["H", "2i", 0.1601, 0.3722, 0.403], ["H", "2i", 0.2828, 0.2836, 0.8867], ["H", "2i", 0.3018, 0.3652, 0.6832], ["Te", "2i", 0.3391, 0.7208, 0.8093], ["S", "2i", 0.0608, 0.5762, 0.7971], ["Br", "2i", 0.0247, 0.9899, 0.7883], ["Br", "2i", 0.3236, 0.6169, 0.1502], ["Br", "2i", 0.3787, 0.7608, 0.5162], ["Br", "2i", 0.4522, 0.0982, 0.1779]], "relaxed_in": "r²SCAN+rVV10", "starting_structure": "a measured one from the Crystallography Open Database"}, "values": {"band_gap_eV": 2.59, "gap_type": "indirect", "valence_top_at": "near k = (0.32, −0.16, 0.39)", "conduction_bottom_at": "zone-boundary point k = (0, 0.5, 0.5)", "least_direct_gap_eV": 2.67, "least_direct_gap_at": "near k = (−0.21, 0.29, 0.54)", "band_gap_with_spin_orbit_eV": 2.43, "least_direct_gap_with_spin_orbit_eV": 2.51}, "ground_state": {"method": "r²SCAN+rVV10", "program": "dft", "energy_above_hull_meV_per_atom": 2, "band_gap_eV": 2.13, "band_gap_with_spin_orbit_eV": 1.98, "magnetic_order": "none"}, "run_times": {"this_property": ["HSE06 single point with band energies (28 atoms, 3×3×3 k-mesh, bands at 9 k-points): 40 s on 32 vCPUs (AMD EPYC).", "HSE06 single point with band energies (28 atoms, 8 k-points, bands at 4 k-points): 10 s on 16 vCPUs (AMD EPYC).", "HSE06+SOC single point with band energies (28 atoms, 8 k-points, bands at 4 k-points): 73 s on 32 vCPUs (AMD EPYC).", "Together these used 63 vCPU-minutes."]}}